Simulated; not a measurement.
{"formula": "Ba2Au5Ga2", "space_group": "P4/mmm", "property": "optical response and colour of a metal", "method": {"name": "r²SCAN", "program": "dft", "known_error": "In our tests on 21 metals, its reflectance near 633 nm missed the measured one by 4 percentage points in the median, but by 19 to 28 in copper, TiN and AuAl₂, and in an earlier test by 38 in VN."}, "notes": ["The spectrum is that of independent particles, without local fields or spin–orbit coupling. The free electrons' damping isn't calculated, but taken as 0.1 eV. The transitions between bands are smeared by 0.1 eV, and their lifetimes, which would smooth peaks and dips, are left out.", "A reflectance is a flat surface's at normal incidence, and the colour is that of its mirror reflection in daylight. They and ε are means over polarisations. The film is free-standing and has that mean ε, and the sunlight is AM1.5G. The sphere is far smaller than the wavelength, and a value for a range is a mean over photon energy. The dip is the lowest clear local minimum from 390 to 750 nm, and its place is only rough.", "r²SCAN puts the filled d bands of Au too high, so any transitions from them begin too low, in a true metal by some tenths of an eV.", "The lowest plasmon is taken as the first energy at which ε₁ rises through zero with an ε₂ under 2, or under 5 if that zero is sharp. The strongest peak of energy loss can lie far higher. Over 8 eV ε₁ often grazes zero, so the plasmon can be many eV wide, and another zero could have counted. Its energy hasn't been tested against measurement."], "values": {"unscreened_plasma_energy_of_free_electrons_eV": 5.17, "polarisation_of_plasmon_and_onset": "none, as they are those of the mean ε", "lowest_plasmon_eV": 10.73, "interband_onset_eV": null, "reflectance_percent": {"450 nm": 47, "550 nm": 45, "633 nm": 48, "650 nm": 49}, "permittivity_at_633_nm": {"ε1": -2.3, "ε2": 11}, "dip_in_reflectance": {"wavelength_nm": 480, "reflectance_percent": 43}, "interband_ε2": {"0.5 eV": 45, "0.75 eV": 36, "1 eV": 22, "1.25 eV": 14, "1.5 eV": 10, "2 eV": 11, "3 eV": 11, "5 eV": 5.0}, "plasmonic_quality_−ε1/ε2_at_633_nm": 0.21, "colour_CIELAB": {"L*": 73, "a*": 4, "b*": -1, "C*": 4}, "sunlight_absorbed_by_an_opaque_piece_percent": 38, "daylight_through_a_10_nm_film_percent": 39, "width_of_hyperbolic_range_eV": 0.0, "absorption_of_a_small_sphere_in_water_um2_per_um3": {"400 to 700 nm": 22, "700 to 1350 nm": 8.0}, "mean_interband_ε2_from_800_to_2500_nm": 23}, "structure": {"cell": {"a": 4.978, "c": 8.89}, "sites": [["Ba", "1a", 0, 0, 0], ["Ba", "1b", 0, 0, 0.5], ["Au", "1c", 0.5, 0.5, 0], ["Au", "4i", 0, 0.5, 0.2462], ["Ga", "2h", 0.5, 0.5, 0.3215]], "relaxed_in": "r²SCAN", "starting_structure": "a calculated one from the Alexandria database"}, "ground_state": {"method": "r²SCAN", "program": "dft", "energy_above_hull_meV_per_atom": 108, "magnetic_order": "none"}, "notes_on_the_results": {"notes": ["The free electrons' plasma energy is 5.17 eV (5.1 across c and 5.2 along c). The mean ε₁ first rises through zero at 2.53 eV, but with an ε₂ of 9.1 that is too damped to count as a plasmon. The lowest zero that is sharp, or has little loss, is the plasmon at 10.73 eV. By axis, the lowest plasmons are: none under 8 eV (a zero at 4.99 eV is too damped) across c and 4.32 eV (a zero at 2.12 eV is too damped) along c.", "Up to 8 eV, the mean ε₂ of the transitions between bands has a local peak of 12 at 2.8 eV. It is already over 1 at 0.3 eV, the lowest energy that is looked at, so no onset is given. A clear window, in which it stays under 1 just above the plasmon, is looked for only where the plasmon lies under 5 eV.", "At 633 nm, depending on the polarisation, it reflects 51% across c and 43% along c, a contrast of 8 points.", "Between 0.5 and 5 eV, a small sphere of it in water absorbs with its most prominent peak at 4.12 eV, where its cross-section for each volume is 83 μm² per μm³ and ε is −2.2 + 3.3i for the polarisation that absorbs most. The sphere's plasmon needs ε₁ near −3.5 and a small ε₂.", "From 2.12 eV to 3.03 eV, ε₁ is negative for one polarisation and positive for another, and that is the widest of several such stretches. But to count as hyperbolic it has to be larger in size than ε₂ in both, and no such range is 0.05 eV wide. Within that stretch it comes nearest at 2.40 eV, where ε is −4.6 + 11i across c and 4.0 + 5.4i along c."]}, "run_times": {"this_property": ["r²SCAN single point with independent-particle optics (9 atoms, 294 k-points, 147-point k-mesh for the optics, 145 bands, k·p interpolation between the k-points): 40 s on 4 vCPUs (AMD EPYC)."]}}